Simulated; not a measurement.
{"formula": "SrMg5Al2", "space_group": "Immm", "property": "relaxed structure and formation energy", "method": {"name": "r²SCAN", "program": "dft", "known_error": "On alloys and other crystals with few anions or none in our tests, it missed measured formation enthalpies by 0.05 eV per atom and volumes by 1.5% on average. Its competing phases and elements may have used any of our builds. Put on one zero, their energies agreed within 0.13 meV per atom in nine of ten, but about one magnetic run in fifty ended in another state."}, "notes": ["A learned potential took the relaxation's first steps, and DFT finished it. No distortion of lower symmetry was looked for, except any that an order of spins or orbitals brings, so the crystal may be unstable against one.", "The hull is built from a list of measured and predicted phases of these elements, in the same method. Most of those were relaxed by a learned potential and then loosely by DFT, which in a few left the potential's cell as it was.", "The states at the Fermi level are averaged over about 0.1 eV.", "A label such as Mg1 counts that element's sites, in the structure's order.", "The formation energy is relative to fcc Sr (ferromagnetic in r²SCAN, unlike the real metal; the moments lower that metal by about 8 meV per Sr atom), hcp Mg and fcc Al.", "Our list of phases has no other structure of this formula, so none was compared."], "structure": {"cell": {"a": 4.486, "b": 8.355, "c": 10.748}, "sites": [["Sr", "2a", 0, 0, 0], ["Mg", "2d", 0.5, 0, 0.5], ["Mg", "8l", 0, 0.1812, 0.3447], ["Al", "4j", 0.5, 0, 0.2408]], "relaxed_in": "r²SCAN", "before_relaxation": {"source": "a calculated one from the Alexandria database", "space_group": "Immm", "cell": {"a": 4.516, "b": 8.389, "c": 10.709}, "sites": [["Sr", "2a", 0, 0, 0], ["Mg", "2d", 0.5, 0, 0.5], ["Mg", "8l", 0, 0.1814, 0.3455], ["Al", "4j", 0.5, 0, 0.2401]]}}, "values": {"formation_energy_eV_per_atom": -0.082, "energy_above_hull_meV_per_atom": 34, "cohesive_energy_eV_per_atom": 2.27, "band_gap_eV": 0.0, "states_at_fermi_level_per_eV_per_atom": 0.37, "unenhanced_sommerfeld_coefficient_mJ_per_K2_per_mol_of_atoms": 0.86, "density_g_per_cm3": 2.17, "volume_Å3_per_atom": 25.18, "magnetic_order": "none", "dimensions_of_bonding": 3, "is_polar": false, "nearest_neighbours_Å": {"Mg–Al": 2.79, "Sr–Al": 3.42}, "neighbours": {"Sr": "4 Al at 3.42 Å and 14 Mg (8 at 3.86, 4 at 4.00 and 2 at 4.18 Å)", "Mg1": "2 Al at 2.79 Å (180° apart), 8 Mg at 3.18 Å and 2 Sr at 4.18 Å", "Mg2": "3 Al (1 at 2.82 and 2 at 2.93 Å), 6 Mg at 3.03 to 3.34 Å and 3 Sr (2 at 3.86 and 1 at 4.00 Å)", "Al": "7 Mg (1 at 2.79, 2 at 2.82 and 4 at 2.93 Å) and 2 Sr at 3.42 Å"}, "lowest_mixture_of_other_formulas": [{"formula": "SrMgAl3", "space_group": "I-4m2", "share_of_atoms": 0.417, "formation_energy_eV_per_atom": -0.228, "structure_is_by_analogy": true}, {"formula": "Sr2Mg17", "space_group": "P6_3/mmc", "share_of_atoms": 0.396, "formation_energy_eV_per_atom": -0.053, "structure_is_from": "the Materials Project"}, {"formula": "Mg", "share_of_atoms": 0.188}], "energy_above_that_mixture_meV_per_atom": 34}, "notes_on_the_results": {"notes": ["The relaxed crystal is itself among the listed phases, one from Alexandria.", "No moments survive from a start with parallel spins."]}, "run_times": {"relaxation_and_ground_state": ["The learned potential PET-MAD, first guess at the structure, which DFT may not use (8 atoms): 15 s on 4 vCPUs (Intel Xeon).", "r²SCAN single point, 4 runs (8 atoms): from 5 s (192 k-points, light settings) to 14 s (540 k-points) on 4 vCPUs (AMD EPYC), summing to 38 s.", "r²SCAN relaxation, 2 runs (8 atoms): 8 s (288 k-points, 5 steps) and 9 s (540 k-points, 4 steps) on 16 vCPUs (AMD EPYC).", "r²SCAN single point with band energies (8 atoms, 288 k-points, bands at 193 k-points): 10 s on 16 vCPUs (AMD EPYC).", "Together these used 11 vCPU-minutes."]}}